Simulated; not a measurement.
{"formula": "YCuO2", "space_group": "P6_3/mmc", "property": "point defect", "of": {"defect": "C on O's site"}, "method": {"name": "r²SCAN supercell at one k-point, searched from several starting structures in PBEsol, corrected for its size, and set against HSE06's band edges", "program": "VASP 6.6.1, with our DFT code for the band edges and the permittivity, and pydefect 0.10.1 for the correction", "known_error": "Twenty-four acceptors' levels were 0.26 eV from measured ones on average, and mostly too deep; formation energies were 0.5 eV off for Schottky and Frenkel pairs, nearly all in halides, and a like calculation of neutral oxygen vacancies was 0.8 eV off."}, "notes": ["Charges from +2 to −2 were calculated, in a supercell of 72 atoms whose images lie 10.6 Å apart. There, at one mean-value k-point, away from Γ, VASP relaxed 13 defect structures with PBEsol, and then, with r²SCAN, the best at each charge that the defect held. A relaxation stops, often at its first step in the second functional, once it is predicted to gain under 4 meV more in the first or 8 meV in the second, and that gain is counted. One that runs out of steps may have up to 50 meV left. The size correction (after Kumagai and Oba) uses a static permittivity of 7.7 to 11.6 by axis.", "O₂ is taken as no richer than at 1000 K and 1 bar, and all else is at 0 K.", "Each charge's spin was chosen in PBEsol, at a k-point that splits degenerate levels, so a higher one may be the true one. Only the nearest neighbours are listed, so longer bonds may be left out. HSE06 often makes so wide a gap too narrow, by a few tenths of an eV or, in the widest, by over 2 eV, so levels may lie further from one edge or both than is given, and one just inside the true gap may be missed. The edges' error also passes into the formation energies of charged states, and of those with a shallow or localised carrier.", "The remaining notes are on the crystal's structure and ground state.", "r²SCAN binds monovalent Cu in oxides too weakly against divalent Cu and the metal, by about 0.1 eV for each Cu atom in our test against measurement. So it makes Cu₂O unstable against CuO and Cu, though the real one is stable.", "r²SCAN puts Cu's and Ag's filled d levels too high, so such a compound's gap is typically 0.8 to 1.5 eV too narrow, and can close."], "caution": "Some of these results are doubtful; see the notes after them.", "values": {"host_band_gap_eV": 3.95, "stable_charges": [0, -1, -2], "further_charges_may_be_stable": true, "transition_levels": [{"charges": "0/-1", "above_valence_band_eV": 2.2, "below_conduction_band_eV": 1.74}, {"charges": "-1/-2", "above_valence_band_eV": 2.94, "below_conduction_band_eV": 1.0}], "formation_energy_with_fermi_level_at_valence_band_top_eV": {"0": 8.48, "-1": 10.69, "-2": 13.63}, "formation_energy_with_fermi_level_in_mid_gap_eV": 8.48, "growth_for_these_energies": {"favours_the_defect": "most", "chemical_potentials_from_elements_at_0_K_eV": {"C": -2.28, "O": -1.54}, "in_equilibrium_with": ["the phases into which the crystal would decompose, in its place", "elemental Cu", "solid Y₂O₃ from the Materials Project", "solid Y₂O₂(CO₃) (structure by analogy)"]}, "unpaired_electrons": {"0": 2, "-1": 1, "-2": 0}, "capture_of_a_carrier": {"charge_before": -1, "captures": "hole", "zero_phonon_line_eV": 2.2, "relaxation_energy_eV": 0.51, "mean_phonon_energy_meV": 51, "huang_rhys_factor": 9.9, "classical_barrier_to_nonradiative_capture_eV": 1.41, "emission_peak_if_radiative_eV": 1.69, "emission_width_at_300_K_eV": 0.44}}, "structure": {"cell": {"a": 3.533, "c": 11.329}, "sites": [["Y", "2a", 0, 0, 0], ["Cu", "2c", "1/3", "2/3", 0.25], ["O", "4f", "1/3", "2/3", 0.0904]], "relaxed_in": "r²SCAN", "starting_structure": "a calculated one from the Materials Project"}, "ground_state": {"method": "r²SCAN", "program": "our DFT code", "energy_above_hull_meV_per_atom": 20, "magnetic_order": "none"}, "notes_on_the_results": {"notes": ["Aligned by the mean electrostatic potential, HSE06's valence-band top lies 0.72 eV below r²SCAN's, and its conduction-band bottom 0.22 eV above r²SCAN's, whose gap is 3.00 eV with the supercell's settings. Unless it is said below, a deep level stays put while those edges move, so its depth changes by that edge's shift.", "At a charge of −2, it has 1 Cu at 1.76 Å and 3 Y at 2.28 Å, where O had 1 Cu at 1.81 Å and 3 Y at 2.28 Å. At a charge of −1, with one unpaired electron and 76% of the atoms' spin on one C, one Cu and one Y, it has 1 Cu at 1.76 Å and 3 Y at 2.31 to 2.36 Å, where O had 1 Cu at 1.81 Å and 3 Y at 2.28 Å. At a charge of 0, with two unpaired electrons and 64% of the atoms' spin on one C and one Cu, it has 1 Cu at 1.75 Å and 3 Y at 2.44 Å, where O had 1 Cu at 1.81 Å and 3 Y at 2.28 Å. At a charge of +2, it has 1 Cu at 1.71 Å and 3 Y at 2.53 to 2.57 Å, where O had 1 Cu at 1.81 Å and 3 Y at 2.28 Å, and lies 0.3 Å off the site.", "These energies put the crystal 20 meV per atom above its competing phases of other formulas, which is within the functional's error, so it is taken as level with them, which narrows the chemical potentials' range or fixes them.", "At a charge of −1 the defect can capture a hole from the valence-band top, which frees 2.20 eV. The atoms then move, by 2.0 amu^½ Å in mass-weighted distance, and give 0.51 eV to phonons, so the emission peaks at 1.69 eV. Of that relaxation, 0.22 eV is the correction for the cell's size, mostly for the ions' polarisation beyond it. The motion and its forces are only those within the cell. By the forces that set off that motion, the phonons' mean energy is 51 meV, and so the Huang–Rhys factor is 9.9. That makes the band 0.38 eV wide at half its height in the cold, and 0.44 eV at 300 K. The two states' parabolas cross 1.4 eV up, which is the classical barrier to capture without light. Any error in HSE06's gap passes into these energies. Stiff modes rule the phonons' mean energy, so the Huang–Rhys factor is a lower bound. The hole is taken from its band's edge, though by this method it first traps itself in this crystal, by 0.19 eV, which would lower the zero-phonon line by as much. In our tests in GaN, this method's emission peaks were 0.15 to 0.9 eV too low.", "The energy at a charge of +2 turns on whether one of its orbitals shifts with a band edge from r²SCAN to HSE06, so neither that nor its levels are settled. The charge +1 misses being stable by 0.43 eV. But its hole is taken to move with the valence-band top from r²SCAN to HSE06, which adds 0.72 eV, while those at +2 aren't, in much the same structure. So it may be stable, and its energy and levels aren't settled. Whether a charge more positive than 0 is stable isn't known, since that turns on an energy that this method can't give.", "These numbers aren't settled, and are only for information. With the Fermi level at the valence-band top, the formation energy came out at 7.93 eV at a charge of +2 and 8.63 eV at +1. Counted from the valence-band top, the runs put the level (+2/0) at 0.28 eV."]}, "run_times": {"this_property": ["Our DFT code, r²SCAN single point (8 atoms, 98 k-points): 5 s on 4 vCPUs (Intel Xeon 6975P-C).", "Our DFT code, HSE06 single point with band energies (8 atoms, 98 k-points, bands at 2 k-points): 18 s on 16 vCPUs (AMD EPYC).", "Our DFT code, r²SCAN single point with band energies (8 atoms, 192 k-points, bands at 4 k-points): 6 s on 4 vCPUs (AMD EPYC).", "Our DFT code, r²SCAN DFPT Γ-point phonons, permittivity and Born charges with their ground state (8 atoms, 98 k-points, further k-points of its own for the field's response): 65 s on 4 vCPUs (Intel Xeon Platinum 8259CL).", "pydefect, finite-size charge corrections, 20 runs: 3 to 6 s each on 4 vCPUs (AMD EPYC), summing to 67 s.", "Its runs, timed or not, include those on the perfect crystal, and any on an element, but not those behind its hull of competing phases."]}}